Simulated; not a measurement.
{"material": "Au(111) on Na₂O(110) (antifluorite structure)", "family": "metal films on oxides and halides", "design": {"metal": "Au(111)", "substrate": "Na2O(110)"}, "interface": "Au(111) on Na₂O(110) (antifluorite structure)", "metal_structure": "fcc", "model": "A clean film on a clean face, at 0 K. It is strained to a common cell with at least six of its atoms to a layer, and never to a smaller one or a multiple of that, even where the two lattices match, so it usually meets the face at many different sites. The work of adhesion is the work to part them, or twice the metal's surface energy if that is less. The contact angle follows from it by the Young–Dupré equation.", "method": "r²SCAN+rVV10 with PAW at 450 eV, in the DFT code. The learned potential PET-MAD searched for the face's reconstruction and the film's placing, and DFT relaxed the lowest that it found, with the ceramic's lower half held and the film's outer layers rigid. There is no dipole correction. Each material's crystal and surface energy, and an insulator's band edges, were calculated once beforehand, and aren't among this design's timed runs.", "check_against_measurements": {"summary": "The work of adhesion was compared with published wetting, mostly read at second hand (Harding 1970, Ogino 1973, Li 1992, Gladkikh 2015, and others). Nearly all is of liquid drops, whose works were divided by 0.78, the median ratio of the liquids' measured tensions to the calculated surface energies. On 46 pairs, changes were 0.73 J/m² off, against 0.84 for predicting none, but changes of substrate alone were no better than predicting none, and Fe, Co and Ni on silica came out about 1 J/m² too low. So the least change is supported only for a change of metal. A single contact angle, fitted to all pairs, does better, at 0.60. Pairs that reacted in the laboratory were left out, though some are allowed here, such as Ti on MgO. The angle was not scored, and the height and the barrier are unchecked. Three pairs that were found later, on Y₂O₃ and BaTiO₃, were missed by 0.4 to 0.6 J/m², and leave those figures nearly as they are. Only 16 of the listed crystals were compared, so the rest are unchecked, as are films of Sb, Bi and compounds.", "properties": {"work of adhesion": {"bar": "missed, with an error in a change of 0.73 J/m² where at most 0.45 was allowed, and 73% of signs right where 80% were needed", "least_change_taken_as_resolved": "0.8 J/m²"}}, "failed": {"a work of adhesion's change between two substrates": "an error in a change of 0.68 J/m², against a bar of 0.45 and 0.60 for predicting no change"}}, "caution": "Some of these results are doubtful; see the notes after them.", "work_of_adhesion_J_per_m2": 1.05, "work_to_part_J_per_m2": 1.05, "work_to_part_before_sides_relax_J_per_m2": 1.48, "work_to_part_by_PET_MAD_J_per_m2": 0.65, "given_back_as_sides_relax_J_per_m2": {"film": 0.38, "ceramic": 0.06}, "contact_angle_degrees": 98, "metal_surface_energy_J_per_m2": 1.22, "ceramic_surface_energy_mean_of_both_faces_J_per_m2": 0.77, "first_layer_above_highest_ceramic_atom_angstrom": 2.46, "first_layer_to_nearest_ceramic_atom": {"Au–Na": {"least_angstrom": 2.88, "mean_angstrom": 3.0, "film_atoms": 12, "film_atoms_near_the_least": 11, "near_means_within_angstrom": 0.35}, "Au–O": {"least_angstrom": 2.26, "mean_angstrom": 3.35, "film_atoms": 12, "film_atoms_near_the_least": 4, "near_means_within_angstrom": 0.35}}, "in_the_top_angstrom_of_a_cell_of_the_bare_face": "2 Na and 1 O", "area_angstrom2": 84.9, "film_principal_strains": [0.0284, -0.0553], "angle_as_laid_between_film_shortest_in_plane_bond_and_face_shortest_repeat_degrees": 27.9, "k_mesh": [5, 2, 1], "electron_barrier_with_HSE06_edges_eV": 1.45, "ceramic_HSE06_gap_on_its_mesh_eV": 3.55, "barrier_range_over_the_middle_atoms_eV": 0.22, "barrier_definition": "The bulk's HSE06 conduction edge, lined up on the electrostatic potential at the slab's middle atoms, less the slab's r²SCAN+rVV10 Fermi level. The range is the span of those atoms' line-ups. That span is between single sites of a thin, relaxed slab, and isn't the mean's error. In 173 test designs the innermost atoms alone moved the mean by at most about 0.25 eV.", "bulk_HSE06_and_r2SCAN_edges_seconds_on_16_CPUs": 11, "crystals": ["Na₂O is indexed in Fm-3m, with a = 5.478 Å, as DFT relaxed it. It started from the Crystallography Open Database's entry 1010876, which PET-MAD relaxed first."], "structure_relaxed_by_PET_MAD": {"cell_angstrom": [[0.0, 5.478, 0.0], [-15.494, 0.0, 0.0], [0.0, 0.0, 28.862]], "elements": ["Na", "Na", "Na", "Na", "Na", "Na", "Na", "Na", "O", "O", "O", "O", "Na", "Na", "Na", "Na", "O", "O", "O", "O", "Na", "Na", "Na", "Na", "Na", "Na", "Na", "Na", "Na", "Na", "Na", "Na", "O", "O", "O", "O", "Na", "Na", "Na", "Na", "Na", "Na", "Na", "Na", "O", "O", "O", "O", "Na", "Na", "Na", "Na", "Na", "Na", "Na", "Na", "O", "O", "O", "O", "Au", "Au", "Au", "Au", "Au", "Au", "Au", "Au", "Au", "Au", "Au", "Au", "Au", "Au", "Au", "Au", "Au", "Au", "Au", "Au", "Au", "Au", "Au", "Au", "Au", "Au", "Au", "Au", "Au", "Au", "Au", "Au", "Au", "Au", "Au", "Au", "Au", "Au", "Au", "Au", "Au", "Au", "Au", "Au", "Au", "Au", "Au", "Au"], "positions_angstrom": [[-9.682, 4.205, 5.503], [-5.808, 4.205, 5.503], [-1.935, 4.205, 5.503], [-13.555, 4.205, 5.503], [-9.685, 1.254, 5.5], [-5.811, 1.254, 5.5], [-1.938, 1.254, 5.5], [-13.558, 1.254, 5.5], [-11.62, 5.47, 5.656], [-7.747, 5.47, 5.656], [-3.873, 5.47, 5.656], [0.0, 5.47, 5.656], [-11.62, 1.364, 7.475], [-7.747, 1.364, 7.475], [-3.874, 1.364, 7.475], [-0.0, 1.364, 7.475], [-9.685, 2.734, 7.404], [-5.812, 2.734, 7.404], [-1.938, 2.734, 7.404], [-13.559, 2.734, 7.404], [-11.618, 4.097, 7.477], [-7.744, 4.097, 7.477], [-3.871, 4.097, 7.477], [-15.491, 4.097, 7.477], [-9.684, 4.108, 9.41], [-5.81, 4.108, 9.41], [-1.937, 4.108, 9.41], [-13.557, 4.108, 9.41], [-9.684, 1.37, 9.41], [-5.81, 1.37, 9.41], [-1.937, 1.37, 9.41], [-13.557, 1.37, 9.41], [-11.62, 0.0, 9.41], [-7.747, 0.0, 9.41], [-3.873, 0.0, 9.41], [0.0, 0.0, 9.41], [-11.631, 1.38, 11.327], [-7.735, 1.397, 11.325], [-3.884, 1.386, 11.326], [0.017, 1.372, 11.323], [-11.628, 4.085, 11.328], [-7.733, 4.103, 11.321], [-3.879, 4.091, 11.324], [-15.484, 4.075, 11.323], [-9.68, 2.739, 11.369], [-5.808, 2.746, 11.408], [-1.934, 2.732, 11.369], [-13.556, 2.728, 11.406], [-9.655, 4.096, 13.288], [-5.809, 4.166, 13.382], [-1.944, 4.096, 13.304], [-13.557, 4.128, 13.389], [-9.697, 1.363, 13.299], [-5.807, 1.343, 13.394], [-1.912, 1.36, 13.285], [-13.56, 1.308, 13.393], [-11.604, 5.469, 13.164], [-7.757, 5.501, 13.159], [-3.857, 5.477, 13.163], [-0.008, 5.446, 13.16], [-13.531, 3.969, 16.284], [-13.535, 6.733, 16.282], [-15.891, 5.44, 15.376], [-18.783, 2.834, 15.993], [-16.049, 8.192, 15.965], [-18.943, 5.552, 15.364], [-21.293, 4.183, 16.265], [-23.797, 2.735, 15.944], [-21.285, 6.948, 16.291], [-23.64, 5.492, 15.376], [-11.192, 5.371, 15.363], [-11.035, 8.09, 15.965], [-12.01, 3.39, 18.629], [-12.059, 6.1, 18.567], [-14.879, 5.002, 18.508], [-17.3, 3.467, 18.55], [-14.758, 7.71, 18.609], [-17.4, 6.136, 17.568], [-19.815, 4.751, 18.564], [-22.509, 3.18, 18.606], [-19.756, 7.46, 18.633], [-22.622, 5.889, 18.513], [-25.146, 4.753, 17.565], [-25.045, 7.416, 18.536], [-10.484, 3.374, 20.995], [-10.484, 6.113, 20.995], [-13.066, 4.743, 20.995], [-15.648, 3.374, 20.995], [-13.066, 7.482, 20.995], [-15.648, 6.113, 20.995], [-18.231, 4.743, 20.995], [-20.813, 3.374, 20.995], [-18.231, 7.482, 20.995], [-20.813, 6.113, 20.995], [-23.395, 4.743, 20.995], [-23.395, 7.482, 20.995], [-13.927, 3.374, 23.362], [-13.927, 6.113, 23.362], [-16.509, 4.743, 23.362], [-19.092, 3.374, 23.362], [-16.509, 7.482, 23.362], [-19.092, 6.113, 23.362], [-21.674, 4.743, 23.362], [-24.256, 3.374, 23.362], [-21.674, 7.482, 23.362], [-24.256, 6.113, 23.362], [-11.345, 4.743, 23.362], [-11.345, 7.482, 23.362]]}, "structure_relaxed_by_DFT": {"cell_angstrom": [[0.0, 5.478, 0.0], [-15.494, 0.0, 0.0], [0.0, 0.0, 28.862]], "elements": ["Na", "Na", "Na", "Na", "Na", "Na", "Na", "Na", "O", "O", "O", "O", "Na", "Na", "Na", "Na", "O", "O", "O", "O", "Na", "Na", "Na", "Na", "Na", "Na", "Na", "Na", "Na", "Na", "Na", "Na", "O", "O", "O", "O", "Na", "Na", "Na", "Na", "Na", "Na", "Na", "Na", "O", "O", "O", "O", "Na", "Na", "Na", "Na", "Na", "Na", "Na", "Na", "O", "O", "O", "O", "Au", "Au", "Au", "Au", "Au", "Au", "Au", "Au", "Au", "Au", "Au", "Au", "Au", "Au", "Au", "Au", "Au", "Au", "Au", "Au", "Au", "Au", "Au", "Au", "Au", "Au", "Au", "Au", "Au", "Au", "Au", "Au", "Au", "Au", "Au", "Au", "Au", "Au", "Au", "Au", "Au", "Au", "Au", "Au", "Au", "Au", "Au", "Au"], "positions_angstrom": [[-9.682, 4.205, 5.503], [-5.808, 4.205, 5.503], [-1.935, 4.205, 5.503], [-13.555, 4.205, 5.503], [-9.685, 1.254, 5.5], [-5.811, 1.254, 5.5], [-1.938, 1.254, 5.5], [-13.558, 1.254, 5.5], [-11.62, 5.47, 5.656], [-7.747, 5.47, 5.656], [-3.873, 5.47, 5.656], [0.0, 5.47, 5.656], [-11.62, 1.364, 7.475], [-7.747, 1.364, 7.475], [-3.874, 1.364, 7.475], [-0.0, 1.364, 7.475], [-9.685, 2.734, 7.404], [-5.812, 2.734, 7.404], [-1.938, 2.734, 7.404], [-13.559, 2.734, 7.404], [-11.618, 4.097, 7.477], [-7.744, 4.097, 7.477], [-3.871, 4.097, 7.477], [-15.491, 4.097, 7.477], [-9.684, 4.108, 9.41], [-5.81, 4.108, 9.41], [-1.937, 4.108, 9.41], [-13.557, 4.108, 9.41], [-9.684, 1.37, 9.41], [-5.81, 1.37, 9.41], [-1.937, 1.37, 9.41], [-13.557, 1.37, 9.41], [-11.62, 0.0, 9.41], [-7.747, 0.0, 9.41], [-3.873, 0.0, 9.41], [0.0, 0.0, 9.41], [-11.623, 1.379, 11.35], [-7.736, 1.392, 11.349], [-3.876, 1.388, 11.354], [0.014, 1.374, 11.35], [-11.623, 4.086, 11.35], [-7.732, 4.1, 11.346], [-3.876, 4.096, 11.349], [-15.484, 4.082, 11.348], [-9.678, 2.737, 11.381], [-5.805, 2.743, 11.422], [-1.932, 2.736, 11.384], [-13.552, 2.732, 11.422], [-9.657, 4.089, 13.324], [-5.8, 4.149, 13.409], [-1.938, 4.107, 13.334], [-13.552, 4.146, 13.406], [-9.684, 1.361, 13.336], [-5.808, 1.331, 13.414], [-1.912, 1.379, 13.339], [-13.544, 1.328, 13.416], [-11.596, 5.467, 13.184], [-7.751, 5.489, 13.179], [-3.85, 5.481, 13.188], [-0.003, 5.46, 13.181], [-13.532, 3.967, 16.286], [-13.511, 6.743, 16.295], [-15.865, 5.443, 15.413], [-18.774, 2.81, 15.919], [-16.035, 8.196, 15.922], [-18.945, 5.535, 15.416], [-21.267, 4.157, 16.288], [-23.781, 2.716, 15.917], [-21.284, 6.932, 16.298], [-23.618, 5.47, 15.412], [-11.194, 5.377, 15.409], [-11.025, 8.101, 15.915], [-12.039, 3.295, 18.573], [-12.048, 6.007, 18.527], [-14.889, 5.004, 18.464], [-17.321, 3.491, 18.483], [-14.8, 7.714, 18.558], [-17.38, 6.189, 17.595], [-19.797, 4.862, 18.526], [-22.542, 3.16, 18.559], [-19.777, 7.574, 18.576], [-22.642, 5.87, 18.467], [-25.134, 4.698, 17.587], [-25.07, 7.392, 18.482], [-10.494, 3.379, 20.889], [-10.494, 6.118, 20.889], [-13.076, 4.749, 20.889], [-15.658, 3.379, 20.889], [-13.076, 7.488, 20.889], [-15.658, 6.118, 20.889], [-18.241, 4.749, 20.889], [-20.823, 3.379, 20.889], [-18.241, 7.488, 20.889], [-20.823, 6.118, 20.889], [-23.405, 4.749, 20.889], [-23.405, 7.488, 20.889], [-13.937, 3.379, 23.256], [-13.937, 6.118, 23.256], [-16.519, 4.749, 23.256], [-19.102, 3.379, 23.256], [-16.519, 7.488, 23.256], [-19.102, 6.118, 23.256], [-21.684, 4.749, 23.256], [-24.266, 3.379, 23.256], [-21.684, 7.488, 23.256], [-24.266, 6.118, 23.256], [-11.355, 4.749, 23.256], [-11.355, 7.488, 23.256]]}, "notes_on_the_results": {"warnings": ["The first layer's atoms have moved sideways against one another by 0.6 Å in rms, so that layer has turned or rearranged under the rest of the film, and the results are for that structure. In PET-MAD this placing takes 0.65 J/m² to part, against a median of 0.59 for all 16."]}, "run_times": ["search of a film's placings with PET-MAD (108 atoms): 100 s on 16 vCPUs (AMD EPYC).", "r²SCAN+rVV10 relaxation of a slab, 5 runs (48 to 108 atoms): 37 to 1,113 s each on 16 vCPUs (AMD EPYC, Intel Xeon).", "r²SCAN+rVV10 levels of a slab (108 atoms): 159 s on 16 vCPUs (AMD EPYC)."]}